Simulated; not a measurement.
{"formula": "FeBO3", "space_group": "R-3c", "property": "the optical frequencies, with the atoms that move in each", "method": {"name": "lattice dynamics at Γ, starting from the crystal as relaxed in PBE+U (U = 3.5 eV on Fe)", "program": "our DFT code", "run_in": "PBE+U", "as_run": ["Our DFT code calculated the vibrations at Γ by perturbation theory in PBE+U, for the relaxed crystal, in its magnetic order."], "in_general": "The harmonic frequencies at the zone centre of the primitive cell are calculated in the ground state's own method and magnetic order, for a metal or an insulator. They leave out the longitudinal shift, anharmonicity and the rest of the zone, so they can't show that a crystal is stable. Against 15 or more crystals' measurements, r²SCAN's and HSE06's highest frequency was typically 2 or 3% off, more if soft. Our DFT code gives the force constants, or VASP the forces on displaced atoms, from which our own scripts take them. The scripts impose the crystal's symmetry and the acoustic sum rule, and find the modes."}, "notes": ["Our DFT code calculated the vibrations at Γ by perturbation theory in PBE+U, for the relaxed crystal, in its magnetic order."], "structure": {"cell": {"a": 4.678, "c": 14.742}, "sites": [["Fe", "6b", 0, 0, 0], ["B", "6a", 0, 0, 0.25], ["O", "18e", 0.2962, 0, 0.25]], "relaxed_in": "PBE+U (U = 3.5 eV on Fe)", "starting_structure": "a measured one from the Crystallography Open Database"}, "values": {"lowest_optical_vibration_at_Γ_in_cm⁻¹": 207, "highest_vibration_at_Γ_without_the_longitudinal_shift_in_cm⁻¹": 1184}, "notes_on_the_results": {"notes": ["Optical vibrations at Γ in cm⁻¹, each with the element that has the largest share of its kinetic energy: 207 (×2, 77% Fe), 209 (47% Fe), 249 (×2, 61% O), 250 (×2, 86% O), 304 (100% Fe), 310 (×2, 60% O), 342 (81% O), 354 (×2, 98% O), 368 (89% O), 456 (78% O), 599 (×2, 91% O), 618 (×2, 91% O), 663 (77% B), 697 (59% B), 896 (100% O), 903 (100% O), 1167 (×2, 75% B), 1184 (×2, 75% B). In a polar crystal these are the transverse frequencies.", "Each element's frequency in cm⁻¹, if one of its atoms moved in every primitive cell, all in step, with the other atoms held, as a root mean square over sites and directions: Fe 229, B 915 and O 558. The root mean square of all the frequencies at Γ, with the three acoustic ones as zero, is 604 cm⁻¹."]}, "run_times": {"this_calculation": ["Our DFT code, PBE+U DFPT Γ-point phonons with their ground state (10 atoms, 196 k-points, spin-polarised): 76 s on 16 vCPUs (AMD EPYC)."]}}